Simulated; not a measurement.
{"formula": "BaAg2Ge2", "space_group": "I4/mmm", "property": "phonon spectrum", "method": {"name": "harmonic phonons by finite displacements in r²SCAN", "program": "The DFT code for the forces and phonopy 4.13 for the interpolation, with our own scripts for the force constants and sums", "known_error": "In our tests on crystals that r²SCAN makes metals without moments, the entropy at 298 K was typically 2% from the measured one and at worst 13% too low (13 crystals), the highest optical frequency at Γ, without any longitudinal shift, typically 4% and at worst 14% (14), and the zone's boundary wasn't tested."}, "notes": ["The force constants are from frozen waves at 10 distinct wavevectors, on a superlattice that is at least 13 Å across.", "The electrons are smeared by 0.15 eV, which weakens any anomaly that comes from the Fermi surface.", "The sums over the modes are given whether or not the crystal survives to each temperature, and leave out anharmonicity, thermal expansion and the electrons' part.", "The k-points can move a metal's low modes far: in our tests a denser mesh raised one by half in one metal, and made a large imaginary one real in another.", "An instability that the Fermi surface causes between the calculated wavevectors could be missed, as could a weak one to a uniform strain.", "The Debye temperature is that of a Debye spectrum with the same mean frequency, and can lie far from the usual one, which rests on the sound waves.", "The dispersion's lines are in the reciprocal axes of the conventional cell, and run from Γ up to the wave that doubles the primitive cell. A point with * is interpolated, which is least sure for the lowest branches, and can make a real mode imaginary.", "Wavevectors q are in the reciprocal axes of the conventional cell."], "structure": {"cell": {"a": 4.63, "c": 10.726}, "sites": [["Ba", "2a", 0, 0, 0], ["Ag", "4d", 0, 0.5, 0.25], ["Ge", "4e", 0, 0, 0.3831]], "relaxed_in": "r²SCAN", "starting_structure": "a measured one from the Crystallography Open Database"}, "values": {"has_imaginary_modes": false, "highest_frequency_cm-1": 200, "optical_frequencies_at_gamma_cm-1": [48, 48, 86, 99, 99, 106, 132, 141, 141, 157, 157, 193], "frequencies_at_zone_boundary_cm-1": {"q = (1/2, 1/2, 0)": [34, 76, 77, 80, 81, 83, 86, 89, 96, 135, 137, 140, 145, 148, 200], "q = (0, 0, 1)": [52, 52, 58, 58, 80, 80, 92, 92, 93, 125, 145, 145, 158, 158, 198], "q = (1/2, 0, 1/2)": [52, 53, 61, 61, 78, 84, 96, 97, 108, 129, 137, 143, 144, 152, 194]}, "dispersion_cm-1": {"(ζ, 0, 0)": {"ζ = 0": [0, 0, 0, 48, 48, 86, 99, 99, 106, 132, 141, 141, 157, 157, 193], "ζ = 1/4*": [34, 42, 49, 58, 62, 82, 97, 98, 99, 130, 138, 140, 154, 155, 196], "ζ = 1/2": [50, 52, 56, 72, 76, 81, 96, 97, 108, 128, 135, 143, 148, 152, 198], "ζ = 3/4*": [52, 54, 58, 67, 75, 86, 88, 99, 103, 127, 141, 146, 150, 152, 198], "ζ = 1": [52, 52, 58, 58, 80, 80, 92, 92, 93, 125, 145, 145, 158, 158, 198]}, "(ζ, ζ, 0)": {"ζ = 0": [0, 0, 0, 48, 48, 86, 99, 99, 106, 132, 141, 141, 157, 157, 193], "ζ = 1/8*": [29, 30, 44, 50, 53, 84, 99, 99, 100, 131, 138, 142, 154, 157, 195], "ζ = 1/4": [47, 53, 57, 65, 71, 81, 94, 97, 98, 129, 133, 144, 145, 156, 198], "ζ = 3/8*": [39, 69, 74, 76, 78, 79, 92, 93, 96, 131, 137, 138, 147, 151, 200], "ζ = 1/2": [34, 76, 77, 80, 81, 83, 86, 89, 96, 135, 137, 140, 145, 148, 200]}, "(0, 0, ζ)": {"ζ = 0": [0, 0, 0, 48, 48, 86, 99, 99, 106, 132, 141, 141, 157, 157, 193], "ζ = 1/4*": [19, 19, 28, 49, 49, 87, 97, 97, 104, 130, 140, 140, 157, 157, 195], "ζ = 1/2": [36, 36, 50, 50, 55, 89, 92, 92, 102, 126, 140, 140, 157, 157, 198], "ζ = 3/4*": [49, 49, 54, 54, 77, 84, 84, 91, 100, 124, 143, 143, 158, 158, 198], "ζ = 1": [52, 52, 58, 58, 80, 80, 92, 92, 93, 125, 145, 145, 158, 158, 198]}}, "density_of_states": {"bin_width_cm-1": 10, "percent_of_modes": [0, 0, 0, 2, 6, 9, 7, 10, 9, 12, 5, 0, 4, 10, 12, 6, 0, 0, 0, 7]}, "mean_frequency_cm-1": 105, "mean_frequency_by_element_cm-1": {"Ba": 93, "Ag": 81, "Ge": 135}, "debye_temperature_of_the_mean_frequency_K": 202, "widest_gap_cm-1": 35, "branch_groups": [{"branches": 9, "range_cm-1": [0, 110], "kinetic_energy_percent": {"Ag": 56, "Ba": 30, "Ge": 14}}, {"branches": 5, "range_cm-1": [124, 158], "kinetic_energy_percent": {"Ge": 76, "Ag": 18}}, {"branches": 1, "range_cm-1": [193, 200], "kinetic_energy_percent": {"Ge": 97}}], "zero_point_energy_meV_per_atom": 19.6, "vibrational_free_energy_meV_per_atom": {"50 K": 18, "100 K": 11, "200 K": -18, "298 K": -58, "600 K": -227, "1000 K": -511}, "vibrational_entropy_J_per_K_mol_atoms": {"50 K": 7.6, "100 K": 19.3, "200 K": 34.8, "298 K": 44.4, "600 K": 61.6, "1000 K": 74.3}, "isochoric_heat_capacity_J_per_K_mol_atoms": {"50 K": 12.9, "100 K": 20.4, "200 K": 23.6, "298 K": 24.3, "600 K": 24.8, "1000 K": 24.9}, "isochoric_specific_heat_at_298_K_J_per_g_K": 0.244, "mean_on_site_force_constant_N_per_m": {"Ba": 75, "Ag": 48, "Ge": 86}, "rms_displacement_along_one_axis_at_298_K_Å": {"Ba": 0.094, "Ag": 0.123, "Ge": 0.102}, "rms_displacement_along_one_axis_at_0_K_Å": {"Ba": 0.038, "Ag": 0.047, "Ge": 0.045}, "rms_displacement_by_axis_at_298_K_Å": {"Ba": {"c": 0.104, "perpendicular to c": 0.088}, "Ag": {"c": 0.106, "perpendicular to c": 0.13}, "Ge": {"c": 0.102, "perpendicular to c": 0.101}}}, "ground_state": {"method": "r²SCAN", "program": "dft", "energy_above_hull_meV_per_atom": 17, "magnetic_order": "none"}, "notes_on_the_results": {"notes": ["The zone's boundary is listed only where a wave doubles the cell. The softest mode there has 58% of its kinetic energy on Ag, 26% on Ge and 17% on Ba. Ag moves furthest."]}, "run_times": {"this_property": ["r²SCAN single point (5 atoms, 1,024 k-points): 20 s on 4 vCPUs (AMD EPYC).", "r²SCAN single point, 35 runs: from 19 s (5 atoms, 1,024 k-points) to 96 s (20 atoms, 256 k-points) on 16 vCPUs (AMD EPYC), summing to 33 min.", "phonopy, phonon spectrum and thermal properties from given force constants (5 atoms): 2 s on 4 vCPUs (AMD EPYC).", "phonopy, phonon density of states from given force constants (5 atoms): 3 s on 4 vCPUs (AMD EPYC).", "phonopy, phonon dispersion from given force constants (5 atoms): 2 s on 4 vCPUs (AMD EPYC).", "Together these used 8.8 vCPU-hours."]}}